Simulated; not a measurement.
{"formula": "MgBe2As2", "space_group": "P-3m1", "property": "orbital make-up of the electronic states", "method": {"name": "r²SCAN, with Löwdin's projections of the states", "program": "our DFT code", "known_error": "In our tests on 61 crystals, our DFT code and VASP agreed within 0.05 eV on a centre and 1 point on a share nine times in ten, but another choice of orbitals often changes a share by 10 to 60% of itself, and typically moves a centre by 0.1 eV, or by 0.3 for an early metal's d and 0.7 for a metal's p."}, "notes": ["Our DFT code projects the states on free atoms' orbitals, made orthogonal by Löwdin's method, and our own script averages over energy, so counts and shares are approximate.", "A shell's centre is the mean energy of the middle 80% of its filled states, over all its element's atoms, and its marks are the means around their 10% and 90% points. Its count includes its share of the bonds, so a formally empty shell has one too.", "Energies are from the valence-band top, and states are counted down to −17 eV. A shell may have gaps between its marks, so its centre is a mean and needn't be a level. Weight in a distant band can pull a mark far out, and the centre too.", "The shares of the highest filled and the lowest empty state are means over any states that are degenerate with them. Those within 0.3 eV can differ, since a flatter band nearby can outweigh that state."], "caution": "Some of these results are doubtful; see the notes after them.", "values": {"filled_shells": {"As 4s": {"electrons_per_atom": 1.4, "centre_eV": -11.43, "lower_mark_eV": -12.7, "upper_mark_eV": -6.6}, "As 4p": {"electrons_per_atom": 4.1, "centre_eV": -3.48, "lower_mark_eV": -6.0, "upper_mark_eV": -1.4}}, "shares_within_0.3_eV_of_the_valence_band_top_percent": {"As 4p": 91, "the rest": 9}, "shares_within_0.3_eV_of_the_conduction_band_bottom_percent": {"As 4p": 4, "the rest": 95}, "shares_of_the_highest_filled_state_percent": {"As 4p": 94, "the rest": 6}, "shares_of_the_lowest_empty_state_percent": {"As 4p": 3, "the rest": 97}}, "structure": {"cell": {"a": 3.779, "c": 6.416}, "sites": [["Mg", "1a", 0, 0, 0], ["Be", "2d", "1/3", "2/3", 0.375], ["As", "2d", "1/3", "2/3", 0.7362]], "relaxed_in": "r²SCAN", "starting_structure": "a calculated one from the Materials Project"}, "ground_state": {"method": "r²SCAN", "program": "our DFT code", "energy_above_hull_meV_per_atom": 0, "magnetic_order": "none"}, "notes_on_the_results": {"notes": ["The rest of the states lies in shells that aren't named, such as most elements' outer s, or in no orbital, as between the atoms. At the conduction-band bottom it is so large that the named shells are a poor description. Most metals' empty p shells aren't projected on, so their neighbours' counts and shares take in part of that weight.", "The remaining notes are on the crystal's structure and ground state.", "At its size, the gap in r²SCAN is typically 20 to 40% too narrow, by our tests, and can be under half the real one."]}, "run_times": {"this_property": ["Our DFT code, r²SCAN single point with density of states (5 atoms, 405 k-points, 2,601-point k-mesh for the density of states): 10 s on 4 vCPUs (AMD EPYC)."]}}